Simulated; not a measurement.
{"formula": "CaCrO2I", "space_group": "C2/m", "property": "refractive index and optical absorption", "method": {"name": "r²SCAN+U by independent particles, moved to HSE06's gap, without excitons, local fields, phonons or spin–orbit coupling", "program": "dft", "known_error": "We have no test on magnets, and in our tests on 54 other crystals with direct gaps over 1.2 eV, it missed the refractive index measured below the gap by 3% on average."}, "notes": ["In a magnet one shift for all transitions is crude, and those within an ion's own shell, which colour many such crystals, are missing. Local fields would lower the index and the absorption most for light polarised perpendicular to its layers. In our tests on four layered semiconductors, that index less the one within the layers was 0.2 to 0.6 too high, so a large birefringence may be half the real one, and a small one many times too small or of the wrong sign. If p, d or f levels of I form a band edge, spin–orbit coupling mixes them, which can brighten a weak or forbidden transition, though not one that parity forbids, and can shrink the spread between polarisations.", "The onsets share the error of HSE06's gap. In our tests on 44 magnetic insulators of 3d metals, HSE06 missed the measured gap, mostly an edge of absorption, by 0.7 eV on average, and was usually too wide.", "Coordinates of k are in the reciprocal axes of the conventional cell.", "The remaining notes are on the crystal's structure and ground state.", "In our tests on oxides, the gap in r²SCAN with a U missed measured ones by 0.5 eV on average, and was about as often too wide as too narrow.", "r²SCAN+U can choose the wrong magnetic order, or give one to a crystal that really has none."], "caution": "The crystal's structure or ground state is in some doubt; see the notes after the results.", "values": {"refractive_index_at_long_wavelengths": 1.98, "electronic_permittivity": 3.9, "refractive_index_at_589_nm": 2.04, "refractive_index_at_589_nm_by_polarisation": {"at 30° from c": 2.01, "along b": 2.03, "at 44° from a": 2.08}, "birefringence_at_long_wavelengths": 0.056, "birefringence_at_589_nm": 0.07, "abbe_number": 20, "onset_of_direct_absorption_at_1_per_μm_eV": 3.56, "onset_above_band_gap_eV": 0.07, "onset_of_direct_absorption_at_10_per_μm_eV": 3.86, "direct_absorption_at_589_nm_per_μm": 0, "efficiency_of_an_ideal_solar_cell_0.5_μm_thick_by_direct_absorption_percent": 1.0}, "structure": {"cell": {"a": 9.776, "b": 4.009, "c": 10.952, "beta": 104.19}, "sites": [["Ca", "4i", 0.0654, 0, 0.2104], ["Cr", "4i", 0.3496, 0, 0.9786], ["O", "4i", 0.1751, 0, 0.037], ["O", "4i", 0.4953, 0, 0.8811], ["I", "4i", 0.1863, 0, 0.6606]], "relaxed_in": "r²SCAN+U (U = 1 eV on Cr)", "starting_structure": "a guess, made by putting other elements into a structure that a learned potential had relaxed, and scaling its cell"}, "ground_state": {"method": "r²SCAN+U", "program": "dft", "energy_above_hull_meV_per_atom": 124, "magnetic_order": "antiferromagnetic"}, "notes_on_the_results": {"notes": ["Every transition is moved up by 0.94 eV, which makes the least direct gap 3.53 eV, as in HSE06. The band gap in HSE06 is 3.49 eV, and without phonons nothing is absorbed between the two.", "The transition across r²SCAN+U's least direct gap, at the zone-boundary point k = (1, 0, 0), is forbidden or nearly so: its Kane energy 2|p|²/m is under 0.01 eV. The first transition at that point whose mean Kane energy is 1 eV or more lies 2.32 eV higher.", "Some polarisation reaches 1 per μm at 3.54 eV, and at 3.77 eV all of them do, a spread of 0.23 eV. The first polarisation lies along b and the last perpendicular to the bc plane, 90° apart.", "Up to 11 eV, the mean ε₂, smoothed by 0.1 eV, has 6 peaks, of which the lowest in energy and the most prominent are 1.2 at 3.9 eV, 2.6 at 4.6 eV, 7.8 at 7.7 eV and 4.8 at 9.9 eV.", "The remaining notes are on the crystal's structure and ground state.", "The crystal's relaxation moved far from the starting structure."]}, "run_times": {"this_property": ["HSE06 single point with band energies (10 atoms, 50 k-points, bands at 7 k-points, spin-polarised): 2.0 min on 16 vCPUs (Intel Xeon).", "r²SCAN+U single point with independent-particle optics (10 atoms, 200 k-points, 100-point k-mesh for the optics, 114 bands, k·p interpolation between the k-points, spin-polarised): 83 s on 16 vCPUs (Intel Xeon).", "r²SCAN+U single point with independent-particle optics (10 atoms, 200 k-points, 1 k-point for the optics, 39 empty bands, spin-polarised): 89 s on 16 vCPUs (Intel Xeon).", "Together these used 78 vCPU-minutes."]}}